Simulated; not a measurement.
{"formula": "Sc3Co8Al", "space_group": "R3m", "property": "relaxed structure and formation energy", "method": {"name": "r²SCAN", "program": "dft", "known_error": "On magnetic metals in our tests, it missed measured formation enthalpies by 0.08 eV per atom and volumes by 2% on average. Its competing phases and elements may have used any of our builds. Put on one zero, their energies agreed within 0.13 meV per atom in nine of ten, but about one magnetic run in fifty ended in another state."}, "notes": ["A learned potential took the relaxation's first steps, and DFT finished it. No distortion of lower symmetry was looked for, except any that an order of spins or orbitals brings, so the crystal may be unstable against one.", "The hull is built from a list of measured and predicted phases of these elements, in the same method. Most of those were relaxed by a learned potential and then loosely by DFT, which in a few left the potential's cell as it was.", "In our tests the cohesive energies of 22 transition metals missed by 0.4 eV per atom on average, and a compound carries its elements' errors in proportion.", "The states at the Fermi level are averaged over about 0.1 eV.", "A label such as Sc1 counts that element's sites, in the structure's order.", "The formation energy is relative to hcp Sc (ferromagnetic in r²SCAN, unlike the real metal; the moments lower that metal by about 40 meV per Sc atom), ferromagnetic fcc Co (lower in r²SCAN than its usual form) and fcc Al.", "Our list of phases has no other structure of this formula, so none was compared.", "r²SCAN puts the magnetic metals Cr, Fe and Co too low in energy beside many of their compounds, so one that has been made can seem unstable, most of all where that element is among its competing phases. In our tests, the formation energies of CoSb, Co₂P, Zr₂Co, HfCo₂, FeGe, FeSi and Cr₃Si lay about 0.1 to 0.2 eV per atom above measured ones, but those of Pt's alloys with Cr or Fe (CrPt₃, FePt, FePt₃ and Fe₃Pt) lay about as far below.", "r²SCAN can give a metal moments that are too large, or that the real one lacks, and can choose the wrong order."], "values": {"formation_energy_eV_per_atom": -0.272, "energy_above_hull_meV_per_atom": 24, "cohesive_energy_eV_per_atom": 4.73, "band_gap_eV": 0.0, "states_at_fermi_level_per_eV_per_atom": 1.05, "unenhanced_sommerfeld_coefficient_mJ_per_K2_per_mol_of_atoms": 2.47, "density_g_per_cm3": 6.56, "volume_Å3_per_atom": 13.35, "magnetic_order": "ferromagnetic", "kind_of_order_is_decided_in_this_method": true, "net_moment_μB_per_formula_unit": 10.54, "dimensions_of_bonding": 3, "is_polar": true, "nearest_neighbours_Å": {"Co–Co": 2.38, "Sc–Co": 2.75, "Co–Al": 2.78}, "neighbours": {"Sc1": "12 Co (3 at 2.75, 3 at 2.83 and 6 at 2.85 Å), 3 Al at 2.94 Å and 1 Sc at 3.02 Å", "Sc2": "12 Co (3 at 2.84, 6 at 2.86 and 3 at 2.87 Å) and 4 Sc (3 at 2.99 and 1 at 3.02 Å)", "Sc3": "12 Co (6 at 2.81, 3 at 2.85 and 3 at 2.95 Å), 1 Al at 2.90 Å and 3 Sc at 2.99 Å", "Co1": "6 Co (3 at 2.38 and 3 at 2.41 Å), 3 Al at 2.83 Å and 3 Sc at 2.83 Å [icosahedron]", "Co2": "6 Co (3 at 2.43 and 3 at 2.45 Å) and 6 Sc (3 at 2.84 and 3 at 2.85 Å) [icosahedron]", "Co3": "6 Co at 2.38 to 2.46 Å, 4 Sc (1 at 2.75, 2 at 2.81 and 1 at 2.87 Å) and 2 Al at 2.83 Å [icosahedron]", "Co4": "6 Co (3 at 2.41, 2 at 2.44 and 1 at 2.45 Å), 1 Al at 2.78 Å and 5 Sc (2 at 2.85, 2 at 2.86 and 1 at 2.95 Å) [icosahedron]", "Al": "12 Co (3 at 2.78 and 9 at 2.83 Å) and 4 Sc (1 at 2.90 and 3 at 2.94 Å)"}, "lowest_mixture_of_other_formulas": [{"formula": "ScCo2", "space_group": "Fd-3m", "share_of_atoms": 0.75, "formation_energy_eV_per_atom": -0.275, "structure_is_from": "the Materials Project"}, {"formula": "CoAl", "space_group": "Pm-3m", "share_of_atoms": 0.167, "formation_energy_eV_per_atom": -0.537, "structure_is_from": "the Materials Project"}, {"formula": "Co", "share_of_atoms": 0.083}], "energy_above_that_mixture_meV_per_atom": 24}, "structure": {"cell": {"a": 4.841, "c": 23.681}, "sites": [["Sc", "3a", 0, 0, 0], ["Sc", "3a", 0, 0, 0.1276], ["Sc", "3a", 0, 0, 0.5061], ["Co", "3a", 0, 0, 0.3138], ["Co", "3a", 0, 0, 0.815], ["Co", "9b", 0.1642, 0.8358, 0.8996], ["Co", "9b", 0.1677, 0.8323, 0.3966], ["Al", "3a", 0, 0, 0.6284]], "relaxed_in": "r²SCAN", "before_relaxation": {"source": "a calculated one from the Alexandria database", "space_group": "R3m", "cell": {"a": 4.824, "c": 23.687}, "sites": [["Sc", "3a", 0, 0, 0], ["Sc", "3a", 0, 0, 0.127], ["Sc", "3a", 0, 0, 0.5056], ["Co", "3a", 0, 0, 0.3144], ["Co", "3a", 0, 0, 0.8146], ["Co", "9b", 0.166, 0.834, 0.8995], ["Co", "9b", 0.1681, 0.8319, 0.3968], ["Al", "3a", 0, 0, 0.6284]]}}, "notes_on_the_results": {"notes": ["The relaxed crystal is itself among the listed phases, one from Alexandria."]}, "run_times": {"relaxation_and_ground_state": ["The learned potential PET-OMat, first guess at the structure, which DFT may not use (12 atoms): 12 s on 4 vCPUs (AMD EPYC).", "r²SCAN single point, 2 runs (12 atoms, spin-polarised): 40 s (64 k-points) and 77 s (242 k-points, light settings) on 4 vCPUs (AMD EPYC).", "r²SCAN relaxation, 5 runs (spin-polarised): from 25 s (12 atoms, 256 k-points, 7 steps) to 52 s (24 atoms, 128 k-points, 7 steps) on 16 vCPUs (AMD EPYC), summing to 3.0 min.", "r²SCAN single point, 10 runs (12 atoms, light settings): from 17 s (242 k-points) to 41 s (242 k-points, spin-polarised) on 4 vCPUs (AMD EPYC), summing to 5.0 min.", "r²SCAN single point, 15 runs (spin-polarised): from 12 s (24 atoms, 121 k-points, light settings) to 39 s (24 atoms, 128 k-points, light settings) on 16 vCPUs (AMD EPYC), summing to 6.4 min.", "r²SCAN single point with band energies (12 atoms, 784 k-points, bands at 154 k-points, spin-polarised): 48 s on 16 vCPUs (AMD EPYC).", "Together these used 3.2 vCPU-hours."]}}